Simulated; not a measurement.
{"formula": "Gd3BiO7", "space_group": "P-1", "property": "electric field gradients and quadrupole couplings", "method": {"name": "r²SCAN", "program": "dft", "known_error": "In our tests on 74 crystals, none a known magnet or with a U, 83 quadrupole couplings lay typically 10% from the measured ones, but small ones can be far off, and in four salts with nearly degenerate d orbitals Fe's Mössbauer splittings were mostly 1.6 to 3 times too large."}, "notes": ["The gradients are for atoms at rest. Vzz is the tensor's principal value of largest size. A coupling is the size of eQVzz/h, for the isotope's tabulated quadrupole moment Q (Stone, IAEA, INDC(NDS)-0833, 2021, and for Bi arXiv:2503.19488). A site's number counts its element's sites in the structure's order. The gradients are calculated with harder PAW data than usual, which can change the gradients at elements other than Bi by about a tenth.", "Spin–orbit coupling is left out, which can move the gradients at and beside Gd and Bi. In our tests it moved some heavy elements' by next to nothing, and Bi's in Bi₂Se₃ by over half.", "The gradient at Gd1, Gd2 and Gd3 is less sure than the known error says: in our tests on three metals, Gd's was 0.4 to 1.6 times the measured one.", "The gradients are those of the magnetic state, whose order, uneven filling of the orbitals or slight distortion can give a site a gradient or an asymmetry that the structure's symmetry forbids. Where it makes a site's atoms differ, the largest is given. An NQR line leaves out the hyperfine field of that order, which would split it.", "The remaining notes are on the crystal's structure and ground state.", "The gap in r²SCAN is typically 20 to 30% too narrow, by our tests.", "r²SCAN can choose the wrong magnetic order, or give one to a crystal that really has none."], "caution": "Some of these results are doubtful; see the notes after them.", "structure": {"cell": {"a": 6.574, "b": 6.569, "c": 7.738, "alpha": 73.08, "beta": 89.76, "gamma": 81.45}, "sites": [["Gd", "2i", 0.2626, 0.479, 0.3856], ["Gd", "2i", 0.2689, 0.4638, 0.8824], ["Gd", "2i", 0.4617, 0.9953, 0.252], ["Bi", "1a", 0, 0, 0], ["Bi", "1b", 0, 0, 0.5], ["O", "2i", 0.0691, 0.6571, 0.6189], ["O", "2i", 0.0745, 0.6729, 0.039], ["O", "2i", 0.1161, 0.9063, 0.2742], ["O", "2i", 0.294, 0.0714, 0.514], ["O", "2i", 0.2974, 0.0744, 0.9521], ["O", "2i", 0.4427, 0.354, 0.1672], ["O", "2i", 0.4532, 0.3631, 0.6545]], "relaxed_in": "r²SCAN", "starting_structure": "a guess, made by putting other elements into another crystal's structure, and relaxing or resizing it with learned potentials"}, "values": {"sites": {"Gd1": {"Vzz_1e21_V_per_m2": -15.7, "asymmetry": 0.9, "isotope": "155Gd", "quadrupole_coupling_size_MHz": 482, "highest_NQR_line_MHz": 271}, "Gd2": {"Vzz_1e21_V_per_m2": -11.8, "asymmetry": 0.92, "isotope": "155Gd", "quadrupole_coupling_size_MHz": 363, "highest_NQR_line_MHz": 206}, "Gd3": {"Vzz_1e21_V_per_m2": -18.9, "asymmetry": 0.47, "isotope": "155Gd", "quadrupole_coupling_size_MHz": 580, "highest_NQR_line_MHz": 300}, "Bi1": {"Vzz_1e21_V_per_m2": 32.9, "asymmetry": 0.7, "Vzz_axis": "at 83° to its shortest bond (to O)", "isotope": "209Bi", "quadrupole_coupling_size_MHz": 336, "highest_NQR_line_MHz": 53.8}, "Bi2": {"Vzz_1e21_V_per_m2": 25.4, "asymmetry": 0.91, "Vzz_axis": "at 78° to its shortest bond (to O)", "isotope": "209Bi", "quadrupole_coupling_size_MHz": 260, "highest_NQR_line_MHz": 40.2}, "O1": {"Vzz_1e21_V_per_m2": 9.51, "asymmetry": 0.11, "isotope": "17O", "quadrupole_coupling_size_MHz": 5.89, "highest_NQR_line_MHz": 1.76}, "O2": {"Vzz_1e21_V_per_m2": 10.7, "asymmetry": 0.1, "isotope": "17O", "quadrupole_coupling_size_MHz": 6.61, "highest_NQR_line_MHz": 1.98}, "O3": {"Vzz_1e21_V_per_m2": -7.68, "asymmetry": 0.79, "isotope": "17O", "quadrupole_coupling_size_MHz": 4.75, "highest_NQR_line_MHz": 1.3}, "O4": {"Vzz_1e21_V_per_m2": 9.96, "asymmetry": 0.13, "isotope": "17O", "quadrupole_coupling_size_MHz": 6.16, "highest_NQR_line_MHz": 1.84}, "O5": {"Vzz_1e21_V_per_m2": 8.34, "asymmetry": 0.12, "isotope": "17O", "quadrupole_coupling_size_MHz": 5.16, "highest_NQR_line_MHz": 1.54}, "O6": {"Vzz_1e21_V_per_m2": -1.81, "asymmetry": 0.77, "isotope": "17O", "quadrupole_coupling_size_MHz": 1.12, "highest_NQR_line_MHz": 0.308}, "O7": {"Vzz_1e21_V_per_m2": -2.19, "asymmetry": 0.26, "isotope": "17O", "quadrupole_coupling_size_MHz": 1.36, "highest_NQR_line_MHz": 0.402}}}, "ground_state": {"method": "r²SCAN", "program": "dft", "energy_above_hull_meV_per_atom": 0, "magnetic_order": "antiferromagnetic", "kind_of_order_is_decided_in_this_method": false}, "notes_on_the_results": {"notes": ["By Löwdin's projections, Bi1's p orbital along the axis of Vzz holds 0.56 electrons, and the two across it 0.57 each on average; Bi2's p orbital along the axis of Vzz holds 0.56 electrons, and the two across it 0.56 each on average. These counts move charge from anions to cations, so they compare only between sites with like neighbours, and to about 0.03 electron. So small an imbalance says little about the gradient.", "Where the asymmetry is near 1, Vzz's sign and axis say little.", "The remaining notes are on the crystal's structure and ground state.", "An estimate puts this formula's other structure higher. It rests on a stored DFT result in the DFT code's r²SCAN+rVV10, shifted by a fit to the scale of the DFT code's r²SCAN. Only the shift depends on a structure that a learned potential relaxed.", "The magnetic order is undecided, since the lowest states are too close to rank with confidence."]}, "run_times": {"this_property": ["r²SCAN single point with electric field gradients (22 atoms, 140 k-points, spin-polarised, 800 eV cutoff): 11 min on 16 vCPUs (AMD EPYC).", "r²SCAN single point (22 atoms, 140 k-points, spin-polarised): 2.5 min on 16 vCPUs (AMD EPYC).", "Together these used 3.5 vCPU-hours."]}}